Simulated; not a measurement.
{"formula": "Sc6TeSe3", "space_group": "P2_1/m", "property": "magnetic moments under pressure", "method": {"name": "r²SCAN, from cells of slightly less and more volume with the shape and atoms relaxed, at 0 K", "program": "dft", "known_error": "In our tests of r²SCAN on three strongly magnetic metals, the net moment's fall with pressure was within 12% of the measured one in two of them, but three times too small in YFe₂, and in 29 crystals whose d ln m/d ln V was 1 or more, another meta-GGA found no magnetic order in half, and typically differed by a factor of two in the rest."}, "notes": ["The values leave out spin–orbit coupling.", "The remaining notes are on the crystal's structure and ground state.", "r²SCAN can give a metal moments that are too large, or that the real one lacks, and can choose the wrong order."], "caution": "The crystal's structure or ground state is in some doubt; see the notes after the results.", "values": {"log_moment_slope_with_log_volume": 0.35, "hydrostatic_bulk_modulus_GPa": 73.0}, "structure": {"cell": {"a": 11.432, "b": 3.799, "c": 11.263, "beta": 113.84}, "sites": [["Sc", "2e", 0.0361, 0.25, 0.3901], ["Sc", "2e", 0.1268, 0.25, 0.9498], ["Sc", "2e", 0.3919, 0.25, 0.5234], ["Sc", "2e", 0.5713, 0.25, 0.9125], ["Sc", "2e", 0.7197, 0.25, 0.2734], ["Sc", "2e", 0.7666, 0.25, 0.7533], ["Te", "2e", 0.4415, 0.25, 0.2873], ["Se", "2e", 0.0526, 0.25, 0.1541], ["Se", "2e", 0.3368, 0.25, 0.9076], ["Se", "2e", 0.7864, 0.25, 0.5279]], "relaxed_in": "r²SCAN", "starting_structure": "a calculated one from the Alexandria database"}, "ground_state": {"method": "r²SCAN", "program": "dft", "energy_above_hull_meV_per_atom": 89, "magnetic_order": "ferromagnetic", "kind_of_order_is_decided_in_this_method": false}, "notes_on_the_results": {"notes": ["With 2% less and more volume (steps of 0.02 in ln V), and the shape and atoms relaxed, in the same magnetic order, the pressure changes by +1.50 and −1.41 GPa, which is a bulk modulus of 73.0 GPa. Each 1% of volume changes a by 0.45%, b by 0.31% and c by 0.30%, and the angles too.", "The integral of the spin density's size, which is 0.10 μB per atom, changes by −0.50% when squeezed and by +0.92% when stretched, so d ln m/d ln V is 0.35. The net moment changes by −0.019 and +0.017 μB per formula unit.", "The remaining notes are on the crystal's structure and ground state.", "The magnetic order is undecided, since the lowest states are too close to rank with confidence."]}, "run_times": {"this_property": ["r²SCAN relaxation in a fixed cell, 9 runs (20 atoms, 192 k-points, spin-polarised): from 2.3 min (3 steps) to 7.0 min (5 steps) on 16 vCPUs, summing to 38 min."]}}